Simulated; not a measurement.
{"formula": "TlSr2SbO6", "space_group": "P2_1/c", "property": "effective masses", "method": {"name": "r²SCAN without spin–orbit coupling or phonons, as the bare bands' conductivity masses, averaged over each edge's carriers at 300 K", "program": "The DFT code and BoltzTraP2 26.3.1", "known_error": "We have no test on bands as narrow as its holes', whose masses depend strongly on the functional, and whose real carriers often hop as small polarons, while in our tests the electrons' masses of 12 semiconductors were 8% off HSE06's."}, "notes": ["A carrier's mass is the harmonic mean over directions.", "The distance to the next band is the least at one k-point, among the states within 0.1 eV of the edge.", "Coordinates of k are in the reciprocal axes of the conventional cell.", "The remaining notes are on the crystal's structure and ground state.", "The gap in r²SCAN is typically 20 to 30% too narrow, by our tests."], "caution": "Some of these results are doubtful; see the notes after them.", "values": {"electron_mass_mₑ": 0.49, "electron_masses_by_direction_mₑ": {"along b": 0.42, "at 4° from the normal to the ab plane": 0.5, "at 4° from a": 0.57}, "electron_density_of_states_mass_mₑ": 0.48, "effective_density_of_conduction_states_at_300_K_per_cm3": 8.4e+18, "conduction_bottom_at": "Γ", "distance_to_the_next_conduction_band_eV": 2.14, "hole_mass_mₑ": 3.4, "hole_masses_by_direction_mₑ": {"along b": 3.1, "at 6° from c": 3.2, "at 6° from the normal to the bc plane": 4.3}, "hole_density_of_states_mass_mₑ": 5.1, "effective_density_of_valence_states_at_300_K_per_cm3": 2.9e+20, "valence_top_at": "zone-boundary point k = (0.5, 0.5, −0.5)", "distance_to_the_next_valence_band_eV": 0.0}, "structure": {"cell": {"a": 5.797, "b": 5.889, "c": 10.044, "beta": 125.16}, "sites": [["Tl", "2a", 0, 0, 0], ["Sr", "4e", 0.2595, 0.0427, 0.7496], ["Sb", "2d", 0.5, 0, 0.5], ["O", "4e", 0.1797, 0.0289, 0.2659], ["O", "4e", 0.2652, 0.6925, 0.0423], ["O", "4e", 0.3599, 0.2246, 0.0485]], "relaxed_in": "r²SCAN", "starting_structure": "a calculated one from the Alexandria database"}, "ground_state": {"method": "r²SCAN", "program": "dft", "energy_above_hull_meV_per_atom": 0, "magnetic_order": "none"}, "notes_on_the_results": {"notes": ["Two bands meet at the valence top, to within 5 meV.", "HSE06 puts the valence top at Γ, so the holes' masses may differ from these."]}, "run_times": {"this_property": ["r²SCAN single point with band energies, 6 runs (20 atoms, 36 k-points): from 8 s (bands at 41 k-points) to 28 s (bands at 292 k-points) on 16 vCPUs, summing to 1.9 min.", "BoltzTraP2, band interpolation and Boltzmann transport (20 atoms, 9 bands, 617 irreducible k-points): 26 s on 4 vCPUs (Intel Xeon).", "Together these used 33 vCPU-minutes."]}}